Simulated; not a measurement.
{"formula": "FePd3", "space_group": "Pm-3m", "property": "relaxed structure and ground state", "method": {"name": "vdW-DF2", "program": "VASP 6.6.1", "in_general": "The crystal is relaxed with density functional theory in VASP, a plane-wave PAW code, using vdW-DF2, a nonlocal van der Waals functional, with spin. DFT starts from a learned potential's guess (PET-MAD or PET-OMat) where that lies near the starting structure, and from the starting structure too where the guess goes far. A few collinear magnetic orders are tried wherever a moment survives, and the relaxation keeps the starting symmetry unless such an order lowers it. All this is at 0 K, for perfectly ordered crystals, without zero-point energy, spin–orbit coupling or a Hubbard U. VASP gives the energies, forces and stresses, and our own optimiser moves the atoms and the cell, with the stress corrected for the finite cutoff.", "caveats": ["This functional's exchange is a GGA's, which makes a magnetic insulator's gap far too narrow, or closes it. In our test rev-vdW-DF2 gave NiCl₂ 1.0 eV, where HSE06 gave 4.2."]}, "notes": ["This functional's exchange is a GGA's, which makes a magnetic insulator's gap far too narrow, or closes it. In our test rev-vdW-DF2 gave NiCl₂ 1.0 eV, where HSE06 gave 4.2."], "values": {"volume_Å3_per_atom": 16.18, "density_g_per_cm3": 9.62, "formation_energy_eV_per_atom": -0.07, "band_gap_eV": 0.0, "magnetic_order": "ferromagnetic", "net_spin_moment_μB_per_formula_unit": 4.21, "largest_atomic_spin_moment_μB": 3.31}, "structure": {"cell": {"a": 4.015}, "sites": [["Fe", "1a", 0, 0, 0], ["Pd", "3c", 0, 0.5, 0.5]], "relaxed_in": "vdW-DF2", "starting_structure": "a calculated one from the Materials Project", "before_relaxation": {"space_group": "Pm-3m", "cell": {"a": 3.865}, "sites": [["Fe", "1a", 0, 0, 0], ["Pd", "3c", 0, 0.5, 0.5]]}}, "notes_on_the_results": {"notes": ["Relaxed FePd₃: space group Pm-3m, 4 atoms in the primitive cell, 16.18 Å³ per atom, 9.62 g/cm³", "Neighbours: Fe has 12 Pd at 2.84 Å [cuboctahedron]. Pd has 4 Fe at 2.84 Å and 8 Pd at 2.84 Å [cuboctahedron].", "Formation energy: −0.070 eV per atom, from ferromagnetic bcc Fe (space group Im-3m) and fcc Pd (space group Fm-3m, ferromagnetic in vdW-DF2, unlike the real metal).", "Magnetism: ferromagnetic, with a net moment of 4.21 μB per formula unit (μ₀M = 0.758 T). The moments within atomic spheres, whose radii are about 0.4 of each atom's shortest bond and so grow with it, are Fe 3.31, Pd 0.33 μB.", "This is the lowest state found from seven collinear starts. On the structure relaxed from parallel spins, rougher runs with fewer k-points give the states these energies in meV per Fe, by the share of Fe–Fe pairs that are opposed: parallel, 0; 1/3 at 4.02 Å, +40; 1/6 at 4.02 Å, +62; 2/3 at 4.02 Å, +76; all at 4.02 Å, +114. With each relaxed and with the full k-points, the best other state lies 63 meV per Fe higher. The list leaves out the state without moments, which lies at +1431.", "Band gap (vdW-DF2): none, so it is a metal. The density of states at the Fermi level, averaged over about 0.1 eV, is 0.81 per eV per atom. Its spin polarisation is 63%, in favour of the minority spin."]}, "run_times": {"this_calculation": ["VASP, vdW-DF2 single point, 12 runs: from 22 s (4 atoms, 500 k-points, light settings) to 13 min (8 atoms, 384 k-points, spin-polarised) on 16 vCPUs, summing to 37 min.", "VASP, vdW-DF2 single point (16 atoms, 128 k-points, spin-polarised, light settings): 5.8 min on 32 vCPUs (Intel Xeon).", "The learned potential PET-OMat, finite-difference Hessian to precondition DFT's relaxation, 3 runs: from 7 s (8 atoms) to 8 s (4 atoms) on 4 vCPUs, summing to 23 s.", "VASP, vdW-DF2 relaxation, 4 runs (spin-polarised, 3 steps): from 2.9 min (4 atoms, 500 k-points) to 23 min (8 atoms, 144 k-points) on 16 vCPUs, summing to 38 min.", "VASP, vdW-DF2 single point with band energies (4 atoms, 13×13×13 k-mesh, bands at 100 k-points, spin-polarised): 2.6 min on 16 vCPUs (AMD EPYC).", "Together these used 24 vCPU-hours."]}}